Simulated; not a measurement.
{"formula": "KZn4P3", "space_group": "R-3m", "property": "point defect", "of": {"defect": "Sm on Zn's site", "site": ["Zn", "6c", 0, 0, 0.1964]}, "method": {"name": "HSE06 supercell at one k-point, with the atoms held where r²SCAN left them after a search in PBEsol, and corrected for its size, with the 4f electrons of Sm held in the core, as many as Sm³⁺ has", "program": "VASP 6.6.1, with our DFT code for the band gap and the permittivities, and pydefect 0.10.1 for the correction", "known_error": "This sort of defect wasn't checked systematically, but donors' levels deeper than 0.1 eV were 0.3 eV from measured ones on average, and anion vacancies' 0.5 eV; any level at which the 4f shell of Sm gains or loses an electron is missing, and so is any charge that needs one."}, "notes": ["The 4f electrons of Sm are held in the core, so any band edge, level or trapping that they would bring is left out.", "Only the nearest neighbours are listed, so longer bonds may be left out."], "caution": "Some of these results are doubtful; see the notes after them.", "values": {"host_band_gap_eV": 1.2, "stable_charges": [1, 0], "further_charges_may_be_stable": true, "transition_levels": [{"charges": "+1/0", "above_valence_band_eV": null, "below_conduction_band_eV": null}]}, "structure": {"cell": {"a": 4.015, "c": 34.23}, "sites": [["K", "3a", 0, 0, 0], ["Zn", "6c", 0, 0, 0.1964], ["Zn", "6c", 0, 0, 0.4134], ["P", "3b", 0, 0, 0.5], ["P", "6c", 0, 0, 0.265]], "relaxed_in": "r²SCAN", "starting_structure": "a measured one from the Crystallography Open Database"}, "ground_state": {"method": "r²SCAN", "program": "our DFT code", "energy_above_hull_meV_per_atom": 0, "magnetic_order": "none"}, "notes_on_the_results": {"notes": ["Charges from +1 to −1 were calculated, in a supercell of 56 atoms whose images lie 10.6 Å apart. There, at one mean-value k-point, away from Γ, VASP relaxed 13 defect structures with PBEsol, and then, with r²SCAN, the best at each charge that the defect held. A relaxation stops, often at its first step in the second functional, once it is predicted to gain under 4 meV more in the first or 8 meV in the second, and that gain is counted. One that runs out of steps may have up to 50 meV left. The size correction (after Kumagai and Oba) uses a static permittivity of 18 to 29 by axis. Of two sites it is on the one that is lowest at a charge of +1, by 0.56 eV in PBEsol. Its other charges were started only there, and on another site its levels may differ.", "VASP then ran HSE06 on three of the defect's structures and on the perfect cell, with the atoms held. Those are the states that were stable in r²SCAN or might become so, and the hybrid hasn't tested any other charge. The valence-band top is the perfect cell's highest level, moved by r²SCAN's step from its k-point to the true top, and the gap of 1.2 eV is HSE06's by our DFT code.", "A carrier is widely spread in the hybrid. In so small a cell its exchange with itself and the size correction then make its level too deep, so that isn't settled.", "A charge of −1 isn't counted, since its last carriers may belong to the host, and stay near the defect only in so small a cell. But it may be a real state of the defect.", "As the Fermi level rises through the gap, the defect's charge seems to go from +1 to 0, then −1. (+1/0) isn't settled, and came out 0.79 eV above the valence-band top and 0.41 eV below the conduction-band bottom. (0/−1) isn't settled, and came out 0.87 eV above the valence-band top and 0.32 eV below the conduction-band bottom.", "Counting from the valence-band top, the study from r²SCAN's energies, in the same gap, has (+1/−1) at 0.73 eV. Not all of that study's levels are settled.", "At a charge of +1, it has 4 P at 2.68 to 2.72 Å and 5 Zn at 3.18 to 3.22 Å, where Zn had 4 P at 2.35 to 2.53 Å and 5 Zn at 3.03 to 3.08 Å. At a charge of 0, with one unpaired electron, it has 4 P at 2.68 to 2.75 Å and 5 Zn at 3.09 to 3.23 Å, where Zn had 4 P at 2.35 to 2.53 Å and 5 Zn at 3.03 to 3.08 Å, and lies 0.3 Å off the site. At a charge of −1, it has 4 P at 2.65 to 2.77 Å and 4 Zn at 2.95 to 3.20 Å, where Zn had 4 P at 2.35 to 2.53 Å and 4 Zn at 3.03 to 3.08 Å, and lies 0.4 Å off the site.", "At a charge of 0 a carrier has a wide orbital, which in so small a cell gains up to 0.12 eV too much by exchange with itself, so it may be bound that much less.", "The remaining notes are on the crystal's structure and ground state.", "Learned potentials relaxed some other structures of this formula and put them higher, and DFT didn't calculate them, so one may still be lower.", "At its size, the gap in r²SCAN is typically 20 to 40% too narrow, by our tests, and can be under half the real one."]}, "run_times": {"this_property": ["Our DFT code, r²SCAN single point (8 atoms, 100 k-points): 7 s on 4 vCPUs (Intel Xeon).", "Our DFT code, HSE06 single point with band energies (8 atoms, 98 k-points, bands at 1 k-point): 18 s on 16 vCPUs (AMD EPYC).", "Our DFT code, r²SCAN single point with band energies (8 atoms, 98 k-points, bands at 4 k-points): 7 s on 4 vCPUs (Intel Xeon).", "Our DFT code, r²SCAN DFPT Γ-point phonons, permittivity and Born charges with their ground state (8 atoms, 169 k-points, 512-point k-mesh for the density and further k-points of its own for the field's response): 2.1 min on 16 vCPUs (Intel Xeon).", "pydefect, finite-size charge corrections, 14 runs: 2 to 4 s each on 4 vCPUs, summing to 36 s.", "Its runs, timed or not, include those on the perfect crystal, and the semilocal search for the defect's structures."]}}